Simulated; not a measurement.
{"formula": "KU2Se6", "space_group": "Immm", "property": "Bader charges", "method": {"name": "r²SCAN+rVV10, with Bader's analysis of the density", "program": "our DFT code", "known_error": "In our tests on over 100 crystals, our DFT code's and VASP's mean charges of an element differed by 0.01 e in the median, and by about 0.3 e at most, in perchlorates, where our DFT code's match a calculation with all the electrons."}, "notes": ["Sites are numbered by element in the order of the structure's list, and are given only where an element's atoms differ by 0.05 e or more.", "A Bader charge is not an oxidation state: in a salt it's usually smaller, and in an alloy it also counts how the atoms share the space.", "Our own script averages the atoms' charges, and gives any maximum of the density on a bond between two like atoms of a non-metal or metalloid to those atoms.", "Electrons between the atoms, as in an electride, count as an atom's unless the density has a maximum there.", "The values leave out spin–orbit coupling.", "The remaining notes are on the crystal's structure and ground state.", "A partly filled 5f shell has several states in r²SCAN, and a calculation can end in one that is up to 0.1 eV per atom above the lowest, with another gap and another ranking of the magnetic orders.", "The ground state's moments on uranium are the spins alone, without the orbital moments that spin–orbit coupling brings. The real moments on uranium, and their order, may be quite different, or they may vanish.", "r²SCAN puts the filled 5f levels of uranium too high and the empty ones too low, which can close a gap, and then makes its magnetic order unreliable.", "r²SCAN+rVV10 can give a metal moments that are too large, or that the real one lacks, and can choose the wrong order."], "caution": "The crystal's structure or ground state is in some doubt; see the notes after the results.", "structure": {"cell": {"a": 4.084, "b": 5.503, "c": 21.711}, "sites": [["K", "2a", 0, 0, 0], ["U", "4j", 0.5, 0, 0.3218], ["Se", "4i", 0, 0, 0.228], ["Se", "8l", 0, 0.2447, 0.3967]], "relaxed_in": "r²SCAN+rVV10", "starting_structure": "a measured one from the Crystallography Open Database"}, "values": {"mean_charges_e": {"K": 0.82, "U": 1.97, "Se": -0.8}, "charges_of_unlike_sites_e": {"Se1": -1.0, "Se2": -0.69}, "mean_basin_volumes_Å3": {"K": 21.0, "U": 19.8, "Se": 30.1}}, "ground_state": {"method": "r²SCAN+rVV10", "program": "our DFT code", "energy_above_hull_meV_per_atom": 0, "magnetic_order": "ferromagnetic", "kind_of_order_is_decided_in_this_method": false}, "notes_on_the_results": {"notes": ["The remaining notes are on the crystal's structure and ground state.", "The magnetic order is undecided, since the lowest states are too close to rank with confidence.", "Spin–orbit coupling takes the ground state's density of states at the Fermi level from 0.12 to 0.16 per eV per atom."]}, "run_times": {"this_property": ["Our DFT code, r²SCAN+rVV10 single point with Bader charges (9 atoms, 392 k-points, spin-polarised): 57 s on 16 vCPUs (AMD EPYC)."]}}